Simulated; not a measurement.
{"layers_of": "CH3O", "formula": "CH3O", "series": "Only the coverage changes.", "face": "RuAl(100)", "about": "Part of a network of reactions for the thermal atomic layer deposition of RuAl on itself. The slab was cut from the crystal at rev-vdW-DF2's lattice (a = 2.993 Å), and is 8.8 Å thick, with its lowest 57% of atoms held and Al outermost. In rev-vdW-DF2 it had the lowest surface energy of 8 endings of 5 low-index faces that aren't polar, each in its smallest cell, at chemical potentials midway between those of the film's equilibria with its two neighbouring solids. In rev-vdW-DF2's tests of this slab with Cl, CO and an adatom, a finer k-mesh than the energies' moved an energy of adsorption by up to 0.02 eV (0.9%), a wider cell (where the site was the same) by 0.02 eV (0.9%), and more held layers by 0.02 eV (1.2%), where the percentages are of those energies' mean size.", "method": "Plane-wave PAW DFT in our DFT code. rev-vdW-DF2 made the structures and vibrations, from starts that learned potentials proposed, and r²SCAN+rVV10, optB88-vdW and RPBE are single points on those structures. optB88-vdW is close kin to rev-vdW-DF2, so their agreement shows little. RPBE has no dispersion, so it binds large fragments too weakly, to the slab and to each other. A star marks what is adsorbed. Energies are electronic, with no zero-point energy unless they say so. PET-MAD ran with D3 dispersion. The slab is Al48Ru36, with its lowest 48 atoms held, in a cell of 1.07 nm² by 27.5 Å, with a dipole correction. Its k-mesh is 2×2 shifted for structures and 3×3 for energies, which are extrapolated from a Gaussian smearing of 0.2 eV. Each energy had a search for lower electronic states. rev-vdW-DF2's also tested for a magnet, and the other methods have spin only where it found one. Each layer is the lowest that was found with every copy whole and touching the slab, and with no atom of the slab over about 1.8 Å from its site. It has to repeat with the cell, so an order that doesn't fit is missed. Copies may not come within bonding distance, of about 1.25 single bonds, except by metal, Si or B atoms, or as bare P. Nothing here tests a layer against breaking up, or against a compound of the film.", "known_errors": ["Against 9 binding energies of H, O and small molecules on Ru, Rh and Ir, derived from measurements, the mean absolute error was 0.33 eV (29% of the mean size) in rev-vdW-DF2, 0.49 (43%) in r²SCAN+rVV10, 0.33 (29%) in optB88-vdW and 0.29 (25%) in RPBE. In rev-vdW-DF2, all of them were too strong. RPBE's error is mostly that of NH₃ and two alkanes, which it binds too weakly or not at all. In rev-vdW-DF2, 7 differences between them of over 0.2 eV (0.61 on average) were 25% off, and 100% had the right sign. So rev-vdW-DF2 missed our pass mark (0.2 eV and 25%, with differences under 50% off and 85% right in sign). Trends between faces are barely tested. No measured case had a halogen, a precursor or a large ligand, or was on Mo or a compound.", "Against the 7 densest layers seen in vacuum on Ru and Rh, the mean absolute error was 0.10 of a layer (17% of the mean size) in rev-vdW-DF2, 0.14 (23%) in r²SCAN+rVV10, 0.10 (17%) in optB88-vdW and 0.08 (14%) in RPBE. Ours end where one more molecule binds by under 30 kT, partly at assumed temperatures, and Cl's and Br's were 56% and 31% too dense in rev-vdW-DF2, though slow sticking may limit the measured ones. Against 2 measured falls of binding with coverage on Ru, the mean absolute error was 0.18 eV (41% of the mean size) in rev-vdW-DF2, 0.15 (34%) in r²SCAN+rVV10, 0.18 (40%) in optB88-vdW and 0.07 (16%) in RPBE. So rev-vdW-DF2 met our pass mark (20% in the layers, and 0.2 eV and 50% in the falls). No measured case was of a large ligand, or on Mo or a compound.", "For 42 random fragments and faces, a search twice as long from another seed differed by 0.010 eV a copy on average over 216 counts (4% of their mean change with coverage), and 0.24 at worst, where no atom of the slab had moved by over 0.8 Å. Where one had, it was 0.037 eV a copy on average over 69 counts (11% of their mean change with coverage), and 0.23 at worst.", "In 54 random cases with no spin in the narrower cells, VASP's r²SCAN+rVV10 gave the changes in a copy's mean energy with coverage within 0.011 eV of this program's on average (2.4% of their mean size), and 0.05 eV at worst."], "search": "At each count the learned potential PET-MAD began 64 to 96 relaxations, of ordered and random arrangements and of changes to the lowest. Another learned potential also ranked the lowest, with short anneals. DFT relaxed up to 7 of each count, and a lower one may exist.", "reaction": "CH4(g) + H2O(g) → CH3O* + 1.5 H2(g)", "how_to_read": "A further copy's energy is the mean for those added since the row before. Structures have z from the clean slab's highest atom, and leave out H. Distances between copies leave out H. Only the last listed copy vibrates, with everything else still, and it needn't be a typical one.", "clean_face_in_rev-vdW-DF2": {"sides_Å": [[10.79, 0.0], [-4.15, 9.96]], "repeats_of_its_smallest_cell": 12, "work_function_eV": 3.36, "highest_atoms_Å": "Ru 2.91 7.06 -1.26; Ru 5.40 5.40 -1.26; Ru 7.89 3.74 -1.26; Ru -1.25 6.23 -1.26; Ru 1.25 4.57 -1.26; Ru 3.74 2.91 -1.26; Ru 6.23 1.25 -1.26; Ru 4.57 9.55 -1.26; Ru -0.42 2.08 -1.26; Ru 2.08 0.42 -1.26; Ru 0.42 8.72 -1.26; Ru 7.06 7.89 -1.26; Al 2.49 9.13 0.00; Al 4.98 7.47 0.00; Al 7.47 5.81 0.00; Al -1.66 8.30 0.00; Al 0.83 6.64 0.00; Al 3.32 4.98 0.00; Al 5.81 3.32 0.00; Al 8.30 1.66 0.00; Al -0.83 4.15 0.00; Al 1.66 2.49 0.00; Al 4.15 0.83 0.00; Al 0.00 0.00 0.00"}, "layers": [{"copies": 1, "per_nm²": 0.9, "each_further_copy_eV": {"rev-vdW-DF2": -0.34, "r²SCAN+rVV10": -0.19, "optB88-vdW": -0.49, "RPBE": 0.24, "range": "0.73 eV, 232% of their mean size (0.30 eV without RPBE)", "signs": "differ, but only by RPBE's"}, "in_rev-vdW-DF2": {"copies_by_their_bonds": {"O to 2 Al": 1}, "bonds_to_the_slab_Å": {"O–Al": "1.97"}, "mean_bader_charge_e": -0.95, "work_function_eV": 3.24, "largest_move_of_a_slab_atom_Å": 0.18, "the_last_copy's_wavenumbers_cm-1": "101 106 124 227 295 313 990 1120 1145 1406 1431 1438 2826 2951 2992", "structure_Å": "C 7.49 3.14 2.72; O 7.04 2.46 1.55"}}, {"copies": 3, "per_nm²": 2.8, "each_further_copy_eV": {"rev-vdW-DF2": -0.39, "r²SCAN+rVV10": -0.29, "optB88-vdW": -0.54, "RPBE": 0.29, "range": "0.83 eV, 220% of their mean size (0.25 eV without RPBE)", "signs": "differ, but only by RPBE's"}, "mean_of_all_copies_eV": {"rev-vdW-DF2": -0.37, "r²SCAN+rVV10": -0.25, "optB88-vdW": -0.52, "RPBE": 0.27}, "in_rev-vdW-DF2": {"copies_by_their_bonds": {"O to 2 Al": 3}, "bonds_to_the_slab_Å": {"O–Al": "1.93 to 1.96"}, "to_the_nearest_other_copy_Å": "2.96 to 2.98", "mean_bader_charge_e": -0.93, "work_function_eV": 2.98, "largest_move_of_a_slab_atom_Å": 0.22, "the_last_copy's_wavenumbers_cm-1": "71 107 115 214 310 330 1020 1120 1154 1411 1434 1444 2905 2970 2979", "structure_Å": "C 6.64 1.88 2.71; O 7.07 2.51 1.51; C 0.01 8.10 2.70; O -0.43 7.45 1.51; C 8.66 4.89 2.87; O 8.71 4.97 1.45"}}, {"copies": 6, "per_nm²": 5.6, "each_further_copy_eV": {"rev-vdW-DF2": -0.28, "r²SCAN+rVV10": -0.16, "optB88-vdW": -0.47, "RPBE": 0.36, "range": "0.83 eV, 261% of their mean size (0.31 eV without RPBE)", "signs": "differ, but only by RPBE's"}, "mean_of_all_copies_eV": {"rev-vdW-DF2": -0.33, "r²SCAN+rVV10": -0.21, "optB88-vdW": -0.5, "RPBE": 0.32}, "in_rev-vdW-DF2": {"copies_by_their_bonds": {"O to 2 Al": 3, "O to 1 Al": 3}, "bonds_to_the_slab_Å": {"O–Al": "1.77 to 1.94"}, "to_the_nearest_other_copy_Å": "3.28", "mean_bader_charge_e": -0.89, "work_function_eV": 3.56, "largest_move_of_a_slab_atom_Å": 0.2, "the_last_copy_is_bonded": "O to 1 Al", "the_last_copy's_wavenumbers_cm-1": "86 99 153 165 223 462 1069 1129 1149 1416 1417 1432 2744 2840 2919", "structure_Å": "C 3.50 8.08 2.88; O 3.74 8.33 1.49; C 2.67 1.44 2.88; O 2.91 1.69 1.49; C -2.31 4.76 2.88; O -2.07 5.01 1.49; C 9.30 1.25 2.81; O 8.24 1.59 1.97; C 4.32 4.57 2.81; O 3.26 4.91 1.97; C -0.66 7.89 2.81; O -1.72 8.23 1.97"}}, {"copies": 8, "per_nm²": 7.4, "each_further_copy_eV": {"rev-vdW-DF2": -0.12, "r²SCAN+rVV10": -0.02, "optB88-vdW": -0.31, "RPBE": 0.84, "range": "1.15 eV, 357% of their mean size (0.29 eV without RPBE)", "signs": "differ, but only by RPBE's"}, "mean_of_all_copies_eV": {"rev-vdW-DF2": -0.28, "r²SCAN+rVV10": -0.16, "optB88-vdW": -0.45, "RPBE": 0.45}, "in_rev-vdW-DF2": {"copies_by_their_bonds": {"O to 2 Al": 5, "O to 1 Al": 3}, "bonds_to_the_slab_Å": {"O–Al": "1.77 to 1.98"}, "to_the_nearest_other_copy_Å": "3.03 to 3.25", "mean_bader_charge_e": -0.89, "work_function_eV": 3.4, "largest_move_of_a_slab_atom_Å": 0.32, "the_last_copy_is_bonded": "O to 2 Al", "the_last_copy's_wavenumbers_cm-1": "146 178 191 251 288 361 983 1122 1152 1405 1439 1453 2923 2991 2999", "structure_Å": "C -3.02 8.89 2.90; O -2.93 9.08 1.48; C 6.95 4.85 2.83; O 7.40 5.86 1.97; C 3.96 6.51 2.88; O 4.22 6.22 1.50; C 3.41 2.49 2.69; O 2.92 1.72 1.59; C -0.06 7.06 2.81; O 0.97 6.67 1.94; C 0.30 3.61 2.95; O 0.35 3.34 1.54; C 8.99 0.99 2.84; O 8.24 1.79 1.97; C 1.50 10.04 2.93; O 1.25 9.94 1.52"}}, {"copies": 9, "per_nm²": 8.4, "each_further_copy_eV": {"rev-vdW-DF2": 0.22, "r²SCAN+rVV10": 0.26, "optB88-vdW": 0.03, "RPBE": 1.43, "range": "1.40 eV, 289% of their mean size (0.23 eV without RPBE)", "signs": "too near zero to tell"}, "mean_of_all_copies_eV": {"rev-vdW-DF2": -0.22, "r²SCAN+rVV10": -0.11, "optB88-vdW": -0.4, "RPBE": 0.56}, "in_rev-vdW-DF2": {"copies_by_their_bonds": {"O to 2 Al": 6, "O to 1 Al": 3}, "bonds_to_the_slab_Å": {"O–Al": "1.76 to 2.01"}, "to_the_nearest_other_copy_Å": "2.94 to 3.02", "mean_bader_charge_e": -0.88, "work_function_eV": 3.35, "largest_move_of_a_slab_atom_Å": 0.33, "the_last_copy_is_bonded": "O to 2 Al", "the_last_copy's_wavenumbers_cm-1": "194 214 239 289 323 399 977 1117 1151 1413 1443 1450 2937 3012 3040", "structure_Å": "C 3.46 1.52 2.90; O 4.28 0.89 1.95; C -3.63 9.15 2.89; O -4.34 9.90 1.95; C 6.98 1.88 2.87; O 7.16 2.49 1.57; C 3.87 8.55 2.86; O 3.71 8.28 1.46; C 4.92 4.69 2.91; O 4.61 4.19 1.59; C -0.10 7.97 2.89; O -0.39 7.49 1.56; C -0.03 2.82 2.76; O 0.38 3.32 1.48; C 8.34 5.42 2.89; O 7.47 5.97 1.95; C 1.85 5.46 2.86; O 2.07 5.78 1.48"}}, {"copies": 10, "per_nm²": 9.3, "mean_of_all_copies_eV": {"rev-vdW-DF2": -0.14, "r²SCAN+rVV10": -0.07, "optB88-vdW": -0.33, "RPBE": 0.69}, "in_rev-vdW-DF2": {"copies_by_their_bonds": {"O to 2 Al": 6, "O to 1 Al": 4}, "bonds_to_the_slab_Å": {"O–Al": "1.75 to 1.95"}, "to_the_nearest_other_copy_Å": "2.75 to 3.06", "mean_bader_charge_e": -0.88, "work_function_eV": 3.39, "largest_move_of_a_slab_atom_Å": 0.86, "the_last_copy_is_bonded": "O to 1 Al", "the_last_copy's_wavenumbers_cm-1": "124 174 193 200 236 476 1115 1137 1160 1421 1436 1450 2860 2926 2968", "structure_Å": "C 4.84 4.31 2.94; O 4.61 4.17 1.53; C 3.39 8.36 2.91; O 3.64 8.25 1.51; C 6.50 9.87 2.88; O 6.21 9.30 1.61; C 6.65 6.80 3.03; O 6.28 6.55 1.65; C 1.83 2.66 2.96; O 2.04 3.16 1.64; C 1.54 5.78 2.98; O 1.98 5.92 1.61; C -0.90 8.39 3.05; O -1.75 8.23 1.95; C 8.19 1.96 3.25; O 8.11 1.39 1.98; C -1.71 4.89 2.65; O -0.79 4.13 1.93; C 5.01 1.12 2.90; O 4.05 0.93 1.91"}}, {"copies": 12, "per_nm²": 11.2, "mean_of_all_copies_eV": {"rev-vdW-DF2": 0.17, "r²SCAN+rVV10": 0.23, "optB88-vdW": -0.01, "RPBE": 1.1}, "in_rev-vdW-DF2": {"copies_by_their_bonds": {"O to 1 Al": 6, "O to 2 Al": 6}, "bonds_to_the_slab_Å": {"O–Al": "1.75 to 1.94"}, "to_the_nearest_other_copy_Å": "2.91 to 2.96", "mean_bader_charge_e": -0.85, "work_function_eV": 3.55, "largest_move_of_a_slab_atom_Å": 0.32, "the_last_copy_is_bonded": "O to 2 Al", "the_last_copy's_wavenumbers_cm-1": "220 287 313 331 418 427 969 1088 1137 1384 1464 1478 3029 3094 3156", "structure_Å": "C 6.27 9.57 2.80; O 7.04 10.10 1.75; C 0.46 6.25 2.80; O 1.23 6.78 1.75; C 3.02 4.96 3.28; O 3.22 4.67 1.93; C -1.96 8.28 3.28; O -1.76 7.99 1.93; C 5.44 2.93 2.80; O 6.21 3.46 1.75; C 3.49 8.39 2.96; O 3.72 8.29 1.54; C 0.74 9.52 2.79; O 1.21 9.95 1.50; C 5.72 6.20 2.79; O 6.19 6.63 1.50; C 8.00 1.64 3.28; O 8.20 1.35 1.93; C -0.09 2.87 2.79; O 0.38 3.31 1.50; C 8.47 5.07 2.96; O 8.70 4.97 1.54; C 2.66 1.74 2.96; O 2.89 1.65 1.54"}}, {"copies": 14, "per_nm²": 13.0, "mean_of_all_copies_eV": {"rev-vdW-DF2": 0.66, "r²SCAN+rVV10": 0.71, "optB88-vdW": 0.49, "RPBE": 1.69}, "in_rev-vdW-DF2": {"copies_by_their_bonds": {"O to 2 Al": 8, "O to 1 Al": 5, "O to 2 Al and 1 Ru": 1}, "bonds_to_the_slab_Å": {"O–Al": "1.76 to 2.03", "O–Ru": "2.29"}, "to_the_nearest_other_copy_Å": "2.54 to 2.77", "mean_bader_charge_e": -0.87, "work_function_eV": 3.21, "largest_move_of_a_slab_atom_Å": 1.44, "the_last_copy_is_bonded": "O to 2 Al", "the_last_copy's_wavenumbers_cm-1": "282 322 392 409 478 522 1041 1184 1238 1456 1479 1541 2894 3138 3198", "structure_Å": "C 5.11 7.65 3.36; O 5.14 7.92 1.94; C 10.67 2.32 1.88; O 11.10 1.37 0.89; C 7.42 4.37 2.77; O 6.96 4.55 1.44; C 2.20 3.18 3.20; O 2.49 2.86 1.87; C -1.63 10.23 2.65; O -1.00 10.06 1.37; C 2.74 9.30 3.05; O 2.08 9.28 1.83; C 8.33 1.74 3.48; O 7.97 1.67 2.12; C -0.14 7.84 3.03; O -0.26 7.54 1.64; C 0.17 -0.05 4.34; O -0.26 -0.08 3.03; C 7.75 7.28 2.08; O 7.75 8.38 1.15; C 4.62 4.75 2.94; O 4.42 4.65 1.54; C -0.56 4.93 3.03; O -0.95 4.94 1.69; C 5.13 1.71 2.71; O 5.24 2.01 1.32; C 2.38 6.52 2.38; O 1.82 5.62 1.43"}}, {"copies": 15, "per_nm²": 14.0, "mean_of_all_copies_eV": {"rev-vdW-DF2": 0.89, "r²SCAN+rVV10": 0.94, "optB88-vdW": 0.73, "RPBE": 1.95}, "in_rev-vdW-DF2": {"copies_by_their_bonds": {"O to 2 Al": 7, "O to 1 Al": 6, "C to 1 Al; O to 2 Al and 1 Ru": 1, "C to 1 Al; O to 2 Al": 1}, "bonds_to_the_slab_Å": {"C–Al": "2.53 to 2.55", "O–Al": "1.78 to 2.06", "O–Ru": "2.19"}, "to_the_nearest_other_copy_Å": "2.50 to 2.75", "mean_bader_charge_e": -0.86, "work_function_eV": 3.26, "largest_move_of_a_slab_atom_Å": 1.67, "the_last_copy_is_bonded": "O to 2 Al", "the_last_copy's_wavenumbers_cm-1": "262 305 374 420 486 543 1014 1162 1271 1462 1485 1519 2957 3118 3216", "structure_Å": "C 4.31 4.68 2.79; O 4.22 4.32 1.43; C -0.83 7.61 4.24; O -0.68 7.71 2.87; C 1.92 8.70 3.03; O 1.39 8.87 1.71; C 4.88 7.39 3.23; O 4.88 7.18 1.84; C 2.15 3.14 3.81; O 2.26 3.06 2.41; C -0.82 4.60 3.30; O -0.88 4.79 1.91; C 3.99 9.77 1.78; O 4.94 10.22 0.81; C 0.00 1.96 2.18; O 0.66 1.40 1.01; C 7.10 4.68 2.83; O 6.75 4.68 1.46; C 2.76 0.31 2.96; O 3.24 0.27 1.61; C 5.17 1.83 2.71; O 5.39 1.92 1.30; C -2.95 7.21 1.94; O -2.55 8.28 1.05; C 8.08 1.98 3.55; O 7.99 2.34 2.20; C -4.12 9.52 4.11; O -4.24 9.40 2.74; C 1.55 5.90 2.57; O 2.16 6.27 1.34"}}, {"copies": 16, "per_nm²": 14.9, "mean_of_all_copies_eV": {"rev-vdW-DF2": 1.14, "r²SCAN+rVV10": 1.17, "optB88-vdW": 0.98, "RPBE": 2.24}, "in_rev-vdW-DF2": {"copies_by_their_bonds": {"O to 1 Al": 8, "O to 2 Al and 1 Ru": 3, "O to 2 Al": 3, "C to 1 Al; O to 2 Al and 1 Ru": 1, "O to 3 Al": 1}, "bonds_to_the_slab_Å": {"C–Al": "2.34", "O–Al": "1.75 to 2.11", "O–Ru": "2.29 to 2.38"}, "to_the_nearest_other_copy_Å": "2.44 to 2.71", "mean_bader_charge_e": -0.86, "work_function_eV": 3.19, "largest_move_of_a_slab_atom_Å": 1.7, "the_last_copy_is_bonded": "O to 2 Al", "the_last_copy's_wavenumbers_cm-1": "233 340 357 391 426 481 1037 1075 1134 1359 1471 1477 3202 3283 3295", "structure_Å": "C 6.12 10.33 3.26; O 6.25 10.67 1.90; C 4.81 7.64 4.55; O 4.37 7.89 3.26; C 2.77 5.22 4.00; O 2.61 5.21 2.62; C 1.36 2.67 3.64; O 1.18 2.92 2.26; C 7.44 5.53 3.30; O 7.92 5.51 1.99; C 6.53 2.74 3.49; O 6.57 3.03 2.12; C 4.83 0.32 3.41; O 4.98 0.33 2.01; C -1.44 7.92 3.27; O -1.07 7.88 1.91; C 6.99 8.15 1.96; O 6.01 8.24 0.92; C 5.24 5.69 2.01; O 4.42 6.07 0.89; C 4.04 3.05 2.23; O 4.21 3.58 0.89; C -1.73 10.61 2.12; O -1.44 11.24 0.85; C -1.59 3.05 2.67; O -1.63 3.06 1.26; C 7.69 0.49 2.03; O 7.83 -0.58 1.11; C 1.76 7.89 2.64; O 2.19 7.46 1.32; C -0.07 5.48 2.82; O 0.03 5.46 1.40"}}], "denser_layers": "The search stopped once further copies bound over 3.5 eV more weakly than a lone one on PET-MAD. Beyond 12 in the cell further copies bind over 3.5 eV more weakly than a lone one in rev-vdW-DF2, so those rows are forced packings. A real layer may saturate well before that, or take up more by rebuilding the face further.", "lower_structures": ["In rev-vdW-DF2, with 14 in the cell, a start in which one of the slab's atoms left its site ended 0.53 eV a cell lower, so that layer is at best metastable.", "In rev-vdW-DF2, with 15 in the cell, a start in which one of the slab's atoms left its site ended 5.90 eV a cell lower, so that layer is at best metastable.", "In rev-vdW-DF2, with 16 in the cell, a start in which one of the slab's atoms left its site ended 12.76 eV a cell lower, so that layer is at best metastable."], "whether_the_methods_agree_on_further_copies": {"margin_eV": 0.05, "on_each_member's_sign": {"agree": 0, "disagree": 4, "too_close_to_tell": 1}, "on_each_pair's_order": {"agree": 8, "disagree": 0, "too_close_to_tell": 2}}, "doubts": ["Some of these results are doubtful; see the notes after them."], "notes_on_the_results": {"doubts": ["With 10, 14, 15, 16 in the cell, atoms of the slab move by up to 1.7 Å, which the listed structures don't show. So those energies include a lifting of atoms or a rebuilding of the face, which wasn't searched for itself. They can lie several eV a cell above the lowest, so no further copy's energy is listed between such a row and the next."]}, "run_times": ["a search for a fragment's layers with the learned potential PET-MAD (164 atoms): 5,041 s on 16 vCPUs (AMD EPYC).", "anneals by molecular dynamics, and relaxations with a learned potential, and not DFT, 10 runs (89 to 164 atoms): 105 to 173 s each on one shared H100.", "relaxations with a learned potential, and not DFT, 10 runs (89 to 164 atoms): 1 to 6 s each on one shared H100.", "rev-vdW-DF2 relaxation of a slab in our DFT code, 46 runs (84 to 164 atoms): 28 to 856 s each on 16 vCPUs (AMD EPYC).", "rev-vdW-DF2 single point on a slab in our DFT code, with a search for lower electronic states, 12 runs (84 to 164 atoms): 16 to 318 s each on 16 vCPUs (AMD EPYC).", "r²SCAN+rVV10 single point on a slab in our DFT code, with a search for lower electronic states, 11 runs (84 to 164 atoms): 102 to 185 s each on 16 vCPUs (AMD EPYC).", "optB88-vdW single point on a slab in our DFT code, with a search for lower electronic states, 11 runs (84 to 164 atoms): 30 to 63 s each on 16 vCPUs (AMD EPYC).", "RPBE single point on a slab in our DFT code, with a search for lower electronic states, 11 runs (84 to 164 atoms): 25 to 42 s each on 16 vCPUs (AMD EPYC).", "rev-vdW-DF2 force constants of an adsorbate by finite differences in our DFT code, 10 runs (89 to 164 atoms): 347 to 513 s each on 16 vCPUs (AMD EPYC)."]}